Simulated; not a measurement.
{"formula": "Fe2Ni9Ga", "space_group": "P4/mmm", "property": "magnetocrystalline anisotropy and orbital moments", "method": {"name": "r²SCAN with spin–orbit coupling, in the projected form, by second variation, summed by tetrahedra", "program": "dft", "known_error": "On 20 ferromagnetic metals in our tests, given their measured structures and orders, it had the measured easy direction for 16 and the anisotropy constant within a factor of two for 10, but another order can reverse its sign. r²SCAN has no unique form for spins that can tilt. On 60 random magnets with small cells, in the DFT code but with smearing, older PAW data and coarser k-meshes, the spin–orbit part in its multicollinear form, which we trust less, differed from the projected form's by a median of 21%, and had the other sign for 6. In the projected form, second variation came within 10% of self-consistent runs for 56 of the 58 of those that had both."}, "notes": ["The anisotropy is for 0 K, and includes the dipolar energy. We haven't tested the orbital moments against measurements.", "An element's sites are numbered as they come in the structure.", "The remaining notes are on the crystal's structure and ground state.", "r²SCAN can give a metal moments that are too large, or that the real one lacks, and can choose the wrong order."], "structure": {"cell": {"a": 3.524, "c": 10.558}, "sites": [["Fe", "2g", 0, 0, 0.3335], ["Ni", "1c", 0.5, 0.5, 0], ["Ni", "2e", 0, 0.5, 0.5], ["Ni", "2h", 0.5, 0.5, 0.3344], ["Ni", "4i", 0, 0.5, 0.1701], ["Ga", "1a", 0, 0, 0]], "relaxed_in": "r²SCAN", "starting_structure": "a calculated one from the Alexandria database"}, "values": {"anisotropy_constant_MJ_per_m3": -0.14, "anisotropy_energy_meV_per_magnetic_atom": -0.012, "easy_plane_at_right_angles_to": "c", "direction_is_clear_of_the_k_point_error": true, "field_that_turns_it_out_of_the_plane_T": 0.34, "spin_magnetisation_T": 1.05, "orbital_moments_μB": {"spins along c": {"Fe": 0.051, "Ni1": 0.019, "Ni2": 0.045, "Ni3": 0.043, "Ni4": 0.035}, "spins along a": {"Fe": 0.05, "Ni1": 0.028, "Ni2": 0.045, "Ni3": 0.042, "Ni4": 0.034}}}, "ground_state": {"method": "r²SCAN", "program": "dft", "energy_above_hull_meV_per_atom": 0, "magnetic_order": "ferromagnetic"}, "notes_on_the_results": {"notes": ["Spin–orbit coupling is added to the collinear state by second variation. In r²SCAN the spin moments within atomic spheres are Fe 3.20, Ni1 0.46, Ni2 0.83, Ni3 0.79, Ni4 0.65 μB. The magnetic atoms are taken to be those of Fe, Ni2, Ni3 and Ni4.", "The spins lie in the plane at right angles to c. Along c they cost 0.0116 meV per magnetic atom more, so K = −0.142 MJ/m³, to within about 0.039 from the k-points and how they are summed.", "In meV per magnetic atom, the energy along a less that along c is made of −0.0031 from spin–orbit coupling in second variation with smearing, −0.0005 from removing the smearing and −0.0081 from the dipolar fields between the atoms (without a sample's shape). Half the change in each element's spin–orbit energy is Fe +0.0057, Ni −0.0087, Ga +0.0001. That splits what two elements cause together equally between them, and would add up to the first part if second order were exact.", "Orbital moments are means over a site's atoms, projected on orthogonalised (Löwdin) atomic orbitals, in second variation, and positive where parallel to the atom's spin.", "As a magnet it has no easy axis, and so no magnetic hardness.", "The dipolar part is summed over the spin density of the run without spin–orbit coupling. It leaves out each atom's field on itself, taking an atom to be all the points that lie nearest to it. With touching spheres as the atoms, it would be −0.0080 meV per magnetic atom, in place of −0.0081.", "In its projected form, r²SCAN sees the spin density only along the direction that is being tested, so a tilt of the spins away from that direction has no exchange field.", "The finest k-mesh has 2,304 points. The directions' energies are summed on it by tetrahedra, which have no smearing but converge more slowly with the k-mesh. The density, the spin and orbital moments and the elements' shares have a Gaussian smearing of 0.1 eV. The PAW data and the cutoff, of 561 eV, are the defaults of the DFT code."]}, "run_times": {"this_property": ["r²SCAN single point (12 atoms, 288 k-points, spin-polarised): 30 s on 4 vCPUs (Intel Xeon).", "NumPy and SciPy, dipolar sum over the spin density: 7 s on 4 vCPUs (Intel Xeon).", "r²SCAN single point with force-theorem magnetic anisotropy, continued from the converged state (12 atoms, 288 k-points, 2,304-point k-mesh for the non-self-consistent bands, spin-polarised): 5.6 min on 4 vCPUs (Intel Xeon).", "Together these used 25 vCPU-minutes."]}}